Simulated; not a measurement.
{"formula": "C14H21NO2S", "space_group": "P1", "property": "electric field gradients and quadrupole couplings", "method": {"name": "r²SCAN+rVV10", "program": "dft", "known_error": "In our tests on 74 crystals, 83 quadrupole couplings of various elements lay typically 10% from the measured ones, and within 25% four times in five, though small ones can be far off."}, "notes": ["The gradients are for atoms at rest. Vzz is the tensor's principal value of largest size. A coupling is the size of eQVzz/h, for the isotope's tabulated quadrupole moment Q (Stone, IAEA, INDC(NDS)-0833, 2021). A site's number counts its element's sites in the structure's order.", "Our tests had no ²H, and no ¹⁴N in a molecule. Where water or a CH₃, NH₃ or NH₄ group turns, a measured coupling is an average, and can be far smaller.", "The remaining notes are on the crystal's structure and ground state.", "In a crystal of molecules, the gap in r²SCAN+rVV10 was typically 35 to 45% narrower than by G₀W₀ in our tests."], "caution": "Some of these results are doubtful; see the notes after them.", "structure": {"cell": {"a": 6.982, "b": 10.086, "c": 10.76, "alpha": 110.33, "beta": 102.71, "gamma": 96.06}, "sites": [["C", "1a", 0, 0, 0], ["C", "1a", 0.0022, 0.0066, 0.1448], ["C", "1a", 0.0579, 0.3723, 0.8386], ["C", "1a", 0.143, 0.473, 0.992], ["C", "1a", 0.1127, 0.8948, 0.1785], ["C", "1a", 0.123, 0.1612, 0.2337], ["C", "1a", 0.2025, 0.698, 0.7728], ["C", "1a", 0.208, 0.0804, 0.0128], ["C", "1a", 0.2274, 0.8841, 0.6663], ["C", "1a", 0.278, 0.5539, 0.399], ["C", "1a", 0.2887, 0.185, 0.1651], ["C", "1a", 0.3187, 0.7945, 0.7245], ["C", "1a", 0.3351, 0.9741, 0.6224], ["C", "1a", 0.3676, 0.465, 0.4578], ["C", "1a", 0.3928, 0.6419, 0.357], ["C", "1a", 0.5223, 0.797, 0.7379], ["C", "1a", 0.5383, 0.9734, 0.6357], ["C", "1a", 0.5712, 0.4639, 0.4755], ["C", "1a", 0.5967, 0.6423, 0.3729], ["C", "1a", 0.6122, 0.3222, 0.9785], ["C", "1a", 0.632, 0.8853, 0.6934], ["C", "1a", 0.6838, 0.5531, 0.4336], ["C", "1a", 0.7147, 0.5252, 0.9076], ["C", "1a", 0.7183, 0.7347, 0.324], ["C", "1a", 0.7794, 0.3992, 0.9433], ["C", "1a", 0.7934, -0.0116, 0.165], ["C", "1a", 0.85, 0.2948, 0.8272], ["C", "1a", 0.9755, 0.4529, 0.0599], ["H", "1a", 0.0408, 0.432, 0.771], ["H", "1a", 0.0325, 0.7862, 0.1078], ["H", "1a", 0.0201, 0.2352, 0.2285], ["H", "1a", 0.045, 0.6647, 0.7136], ["H", "1a", 0.0692, 0.8843, 0.6543], ["H", "1a", 0.1508, 0.2954, 0.8015], ["H", "1a", 0.1205, 0.9028, 0.2835], ["H", "1a", 0.1198, 0.5534, 0.3864], ["H", "1a", 0.181, 0.5851, 1.0027], ["H", "1a", 0.2643, 0.6013, 0.7637], ["H", "1a", 0.1986, 0.1365, 0.9418], ["H", "1a", 0.2801, 0.4477, 0.0417], ["H", "1a", 0.266, 0.9078, 0.1693], ["H", "1a", 0.209, 0.7535, 0.8815], ["H", "1a", 0.2606, 0.0432, 0.5784], ["H", "1a", 0.3084, 1.0055, 0.986], ["H", "1a", 0.3219, 0.1422, 0.4012], ["H", "1a", 0.3239, 0.7124, 0.3121], ["H", "1a", 0.3249, 0.2974, 0.1769], ["H", "1a", 0.4262, 0.1605, 0.2163], ["H", "1a", 0.4742, 0.2835, 0.894], ["H", "1a", 0.5785, 0.4899, 0.8223], ["H", "1a", 0.5951, 0.7268, 0.7813], ["H", "1a", 0.5794, 0.3947, 0.0703], ["H", "1a", 0.5805, 0.2887, 0.6819], ["H", "1a", 0.6419, 0.3935, 0.5196], ["H", "1a", 0.6547, 0.2292, 0.9997], ["H", "1a", 0.6493, 0.8247, 0.3167], ["H", "1a", 0.683, 0.6038, 0.9965], ["H", "1a", 0.7079, 0.8788, 0.103], ["H", "1a", 0.731, 0.6716, 0.2214], ["H", "1a", 0.7891, 0.8852, 0.7014], ["H", "1a", 0.7101, 0.0632, 0.1341], ["H", "1a", 0.8318, 0.5808, 0.88], ["H", "1a", 0.842, 0.5517, 0.4478], ["H", "1a", 0.8015, 0.0108, 0.2731], ["H", "1a", 0.87, 0.7786, 0.3925], ["H", "1a", 0.8645, 0.1983, 0.851], ["H", "1a", 0.8838, 0.0553, 0.9673], ["H", "1a", 0.9715, 0.5509, 0.1442], ["H", "1a", 0.9969, 0.3702, 0.1031], ["H", "1a", 0.9612, 0.8891, 0.9242], ["O", "1a", 0.023, 0.3783, 0.4861], ["O", "1a", 0.3273, 0.3332, 0.6239], ["O", "1a", 0.5575, 0.0806, 0.4506], ["O", "1a", 0.8739, 0.0493, 0.5888], ["N", "1a", 0.1962, 0.183, 0.379], ["N", "1a", 0.7107, 0.2507, 0.6897], ["S", "1a", 0.2174, 0.3412, 0.4966], ["S", "1a", 0.6798, 0.0867, 0.5807]], "relaxed_in": "r²SCAN+rVV10", "starting_structure": "a measured one from the Crystallography Open Database"}, "values": {"sites": {"C1": {"Vzz_1e21_V_per_m2": 0.35, "asymmetry": 0.82}, "C2": {"Vzz_1e21_V_per_m2": -0.3, "asymmetry": 0.9}, "C3": {"Vzz_1e21_V_per_m2": 0.89, "asymmetry": 0.84}, "C4": {"Vzz_1e21_V_per_m2": 0.69, "asymmetry": 0.95}, "C5": {"Vzz_1e21_V_per_m2": 0.43, "asymmetry": 0.41}, "C6": {"Vzz_1e21_V_per_m2": 2.91, "asymmetry": 0.2}, "C7": {"Vzz_1e21_V_per_m2": 0.67, "asymmetry": 0.55}, "C8": {"Vzz_1e21_V_per_m2": 0.73, "asymmetry": 0.77}, "C9": {"Vzz_1e21_V_per_m2": 2.76, "asymmetry": 0.08}, "C10": {"Vzz_1e21_V_per_m2": 3.04, "asymmetry": 0.17}, "C11": {"Vzz_1e21_V_per_m2": 0.71, "asymmetry": 0.91}, "C12": {"Vzz_1e21_V_per_m2": 3.32, "asymmetry": 0.26}, "C13": {"Vzz_1e21_V_per_m2": 3.13, "asymmetry": 0.19}, "C14": {"Vzz_1e21_V_per_m2": -2.03, "asymmetry": 0.21}, "C15": {"Vzz_1e21_V_per_m2": 2.66, "asymmetry": 0.17}, "C16": {"Vzz_1e21_V_per_m2": 2.6, "asymmetry": 0.18}, "C17": {"Vzz_1e21_V_per_m2": -2.07, "asymmetry": 0.15}, "C18": {"Vzz_1e21_V_per_m2": 3.18, "asymmetry": 0.2}, "C19": {"Vzz_1e21_V_per_m2": 3.44, "asymmetry": 0.22}, "C20": {"Vzz_1e21_V_per_m2": 0.41, "asymmetry": 0.25}, "C21": {"Vzz_1e21_V_per_m2": 3.07, "asymmetry": 0.16}, "C22": {"Vzz_1e21_V_per_m2": 2.85, "asymmetry": 0.04}, "C23": {"Vzz_1e21_V_per_m2": 0.5, "asymmetry": 0.77}, "C24": {"Vzz_1e21_V_per_m2": 0.7, "asymmetry": 0.69}, "C25": {"Vzz_1e21_V_per_m2": -0.32, "asymmetry": 0.94}, "C26": {"Vzz_1e21_V_per_m2": 0.55, "asymmetry": 0.96}, "C27": {"Vzz_1e21_V_per_m2": 3.09, "asymmetry": 0.09}, "C28": {"Vzz_1e21_V_per_m2": -0.37, "asymmetry": 0.91}, "H1": {"Vzz_1e21_V_per_m2": 2.78, "asymmetry": 0.02, "isotope": "2H", "quadrupole_coupling_size_MHz": 0.192, "highest_NQR_line_MHz": 0.145}, "H2": {"Vzz_1e21_V_per_m2": 2.81, "asymmetry": 0.02, "isotope": "2H", "quadrupole_coupling_size_MHz": 0.194, "highest_NQR_line_MHz": 0.147}, "H3": {"Vzz_1e21_V_per_m2": 2.62, "asymmetry": 0.06, "isotope": "2H", "quadrupole_coupling_size_MHz": 0.181, "highest_NQR_line_MHz": 0.139}, "H4": {"Vzz_1e21_V_per_m2": 2.79, "asymmetry": 0.04, "isotope": "2H", "quadrupole_coupling_size_MHz": 0.193, "highest_NQR_line_MHz": 0.147}, "H5": {"Vzz_1e21_V_per_m2": 2.89, "asymmetry": 0.05, "isotope": "2H", "quadrupole_coupling_size_MHz": 0.2, "highest_NQR_line_MHz": 0.153}, "H6": {"Vzz_1e21_V_per_m2": 2.81, "asymmetry": 0.02, "isotope": "2H", "quadrupole_coupling_size_MHz": 0.194, "highest_NQR_line_MHz": 0.147}, "H7": {"Vzz_1e21_V_per_m2": 2.77, "asymmetry": 0.02, "isotope": "2H", "quadrupole_coupling_size_MHz": 0.192, "highest_NQR_line_MHz": 0.145}, "H8": {"Vzz_1e21_V_per_m2": 2.92, "asymmetry": 0.05, "isotope": "2H", "quadrupole_coupling_size_MHz": 0.201, "highest_NQR_line_MHz": 0.154}, "H9": {"Vzz_1e21_V_per_m2": 2.79, "asymmetry": 0.01, "isotope": "2H", "quadrupole_coupling_size_MHz": 0.193, "highest_NQR_line_MHz": 0.146}, "H10": {"Vzz_1e21_V_per_m2": 2.77, "asymmetry": 0.04, "isotope": "2H", "quadrupole_coupling_size_MHz": 0.191, "highest_NQR_line_MHz": 0.145}, "H11": {"Vzz_1e21_V_per_m2": 2.79, "asymmetry": 0.01, "isotope": "2H", "quadrupole_coupling_size_MHz": 0.193, "highest_NQR_line_MHz": 0.145}, "H12": {"Vzz_1e21_V_per_m2": 2.83, "asymmetry": 0.01, "isotope": "2H", "quadrupole_coupling_size_MHz": 0.196, "highest_NQR_line_MHz": 0.147}, "H13": {"Vzz_1e21_V_per_m2": 2.77, "asymmetry": 0.03, "isotope": "2H", "quadrupole_coupling_size_MHz": 0.191, "highest_NQR_line_MHz": 0.145}, "H14": {"Vzz_1e21_V_per_m2": 2.77, "asymmetry": 0.02, "isotope": "2H", "quadrupole_coupling_size_MHz": 0.192, "highest_NQR_line_MHz": 0.145}, "H15": {"Vzz_1e21_V_per_m2": 2.79, "asymmetry": 0.06, "isotope": "2H", "quadrupole_coupling_size_MHz": 0.193, "highest_NQR_line_MHz": 0.148}, "H16": {"Vzz_1e21_V_per_m2": 2.78, "asymmetry": 0.02, "isotope": "2H", "quadrupole_coupling_size_MHz": 0.192, "highest_NQR_line_MHz": 0.145}, "H17": {"Vzz_1e21_V_per_m2": 3.05, "asymmetry": 0.2, "isotope": "2H", "quadrupole_coupling_size_MHz": 0.211, "highest_NQR_line_MHz": 0.168}, "H18": {"Vzz_1e21_V_per_m2": 2.86, "asymmetry": 0.07, "isotope": "2H", "quadrupole_coupling_size_MHz": 0.198, "highest_NQR_line_MHz": 0.152}, "H19": {"Vzz_1e21_V_per_m2": 2.79, "asymmetry": 0.02, "isotope": "2H", "quadrupole_coupling_size_MHz": 0.193, "highest_NQR_line_MHz": 0.146}, "H20": {"Vzz_1e21_V_per_m2": 2.72, "asymmetry": 0.03, "isotope": "2H", "quadrupole_coupling_size_MHz": 0.188, "highest_NQR_line_MHz": 0.142}, "H21": {"Vzz_1e21_V_per_m2": 2.77, "asymmetry": 0.03, "isotope": "2H", "quadrupole_coupling_size_MHz": 0.192, "highest_NQR_line_MHz": 0.145}, "H22": {"Vzz_1e21_V_per_m2": 2.72, "asymmetry": 0.04, "isotope": "2H", "quadrupole_coupling_size_MHz": 0.188, "highest_NQR_line_MHz": 0.143}, "H23": {"Vzz_1e21_V_per_m2": 2.87, "asymmetry": 0.07, "isotope": "2H", "quadrupole_coupling_size_MHz": 0.198, "highest_NQR_line_MHz": 0.153}, "H24": {"Vzz_1e21_V_per_m2": 2.79, "asymmetry": 0.03, "isotope": "2H", "quadrupole_coupling_size_MHz": 0.193, "highest_NQR_line_MHz": 0.146}, "H25": {"Vzz_1e21_V_per_m2": 3.18, "asymmetry": 0.21, "isotope": "2H", "quadrupole_coupling_size_MHz": 0.219, "highest_NQR_line_MHz": 0.176}, "H26": {"Vzz_1e21_V_per_m2": 2.78, "asymmetry": 0.06, "isotope": "2H", "quadrupole_coupling_size_MHz": 0.192, "highest_NQR_line_MHz": 0.147}, "H27": {"Vzz_1e21_V_per_m2": 2.79, "asymmetry": 0.03, "isotope": "2H", "quadrupole_coupling_size_MHz": 0.193, "highest_NQR_line_MHz": 0.146}, "H28": {"Vzz_1e21_V_per_m2": 2.79, "asymmetry": 0.04, "isotope": "2H", "quadrupole_coupling_size_MHz": 0.192, "highest_NQR_line_MHz": 0.146}, "H29": {"Vzz_1e21_V_per_m2": 2.81, "asymmetry": 0.03, "isotope": "2H", "quadrupole_coupling_size_MHz": 0.194, "highest_NQR_line_MHz": 0.147}, "H30": {"Vzz_1e21_V_per_m2": 2.81, "asymmetry": 0.03, "isotope": "2H", "quadrupole_coupling_size_MHz": 0.194, "highest_NQR_line_MHz": 0.147}, "H31": {"Vzz_1e21_V_per_m2": 2.81, "asymmetry": 0.02, "isotope": "2H", "quadrupole_coupling_size_MHz": 0.194, "highest_NQR_line_MHz": 0.147}, "H32": {"Vzz_1e21_V_per_m2": 2.93, "asymmetry": 0.05, "isotope": "2H", "quadrupole_coupling_size_MHz": 0.203, "highest_NQR_line_MHz": 0.154}, "H33": {"Vzz_1e21_V_per_m2": 2.79, "asymmetry": 0.04, "isotope": "2H", "quadrupole_coupling_size_MHz": 0.193, "highest_NQR_line_MHz": 0.147}, "H34": {"Vzz_1e21_V_per_m2": 2.79, "asymmetry": 0.03, "isotope": "2H", "quadrupole_coupling_size_MHz": 0.193, "highest_NQR_line_MHz": 0.146}, "H35": {"Vzz_1e21_V_per_m2": 2.87, "asymmetry": 0.06, "isotope": "2H", "quadrupole_coupling_size_MHz": 0.199, "highest_NQR_line_MHz": 0.152}, "H36": {"Vzz_1e21_V_per_m2": 2.74, "asymmetry": 0.02, "isotope": "2H", "quadrupole_coupling_size_MHz": 0.19, "highest_NQR_line_MHz": 0.143}, "H37": {"Vzz_1e21_V_per_m2": 2.8, "asymmetry": 0.04, "isotope": "2H", "quadrupole_coupling_size_MHz": 0.193, "highest_NQR_line_MHz": 0.147}, "H38": {"Vzz_1e21_V_per_m2": 2.6, "asymmetry": 0.08, "isotope": "2H", "quadrupole_coupling_size_MHz": 0.18, "highest_NQR_line_MHz": 0.138}, "H39": {"Vzz_1e21_V_per_m2": 2.74, "asymmetry": 0.02, "isotope": "2H", "quadrupole_coupling_size_MHz": 0.189, "highest_NQR_line_MHz": 0.143}, "H40": {"Vzz_1e21_V_per_m2": 2.79, "asymmetry": 0.01, "isotope": "2H", "quadrupole_coupling_size_MHz": 0.193, "highest_NQR_line_MHz": 0.145}, "H41": {"Vzz_1e21_V_per_m2": 2.75, "asymmetry": 0.01, "isotope": "2H", "quadrupole_coupling_size_MHz": 0.19, "highest_NQR_line_MHz": 0.143}, "H42": {"Vzz_1e21_V_per_m2": 2.8, "asymmetry": 0.01, "isotope": "2H", "quadrupole_coupling_size_MHz": 0.193, "highest_NQR_line_MHz": 0.145}, "O1": {"Vzz_1e21_V_per_m2": 11.5, "asymmetry": 0.25, "isotope": "17O", "quadrupole_coupling_size_MHz": 7.11, "highest_NQR_line_MHz": 2.11}, "O2": {"Vzz_1e21_V_per_m2": 12.4, "asymmetry": 0.13, "isotope": "17O", "quadrupole_coupling_size_MHz": 7.66, "highest_NQR_line_MHz": 2.29}, "O3": {"Vzz_1e21_V_per_m2": 12.1, "asymmetry": 0.25, "isotope": "17O", "quadrupole_coupling_size_MHz": 7.5, "highest_NQR_line_MHz": 2.22}, "O4": {"Vzz_1e21_V_per_m2": 11.7, "asymmetry": 0.21, "isotope": "17O", "quadrupole_coupling_size_MHz": 7.21, "highest_NQR_line_MHz": 2.15}, "N1": {"Vzz_1e21_V_per_m2": -9.69, "asymmetry": 0.34, "Vzz_axis": "at 70° to the line to its nearest atom, an H", "isotope": "14N", "quadrupole_coupling_size_MHz": 4.79, "highest_NQR_line_MHz": 4.0}, "N2": {"Vzz_1e21_V_per_m2": -10.1, "asymmetry": 0.31, "Vzz_axis": "at 75° to the line to its nearest atom, an H", "isotope": "14N", "quadrupole_coupling_size_MHz": 5.0, "highest_NQR_line_MHz": 4.14}, "S1": {"Vzz_1e21_V_per_m2": 2.84, "asymmetry": 0.32, "isotope": "33S", "quadrupole_coupling_size_MHz": 4.76, "highest_NQR_line_MHz": 2.42}, "S2": {"Vzz_1e21_V_per_m2": 2.93, "asymmetry": 0.26, "isotope": "33S", "quadrupole_coupling_size_MHz": 4.91, "highest_NQR_line_MHz": 2.48}}}, "ground_state": {"method": "r²SCAN+rVV10", "program": "dft", "energy_above_hull_meV_per_atom": 135, "magnetic_order": "none"}, "notes_on_the_results": {"notes": ["By Löwdin's projections, N1's p orbital along the axis of Vzz holds 1.74 electrons, and the two across it 1.24 each on average; N2's p orbital along the axis of Vzz holds 1.75 electrons, and the two across it 1.24 each on average. These counts move charge from anions to cations, so they compare only between sites with like neighbours, and to about 0.03 electron. In our tests such counts followed large changes of a gradient, but not always those of about 10%.", "Where the asymmetry is near 1, Vzz's sign and axis say little.", "The remaining notes are on the crystal's structure and ground state.", "The crystal's relaxation moved far from the starting structure.", "Its volume ends 9% smaller than in the measured structure from which it began. The calculation leaves out thermal and zero-point expansion."]}, "run_times": {"this_property": ["r²SCAN+rVV10 single point with electric field gradients (78 atoms, 80 k-points): 60 s on 16 vCPUs (Intel Xeon).", "r²SCAN+rVV10 single point (78 atoms, 80 k-points): 86 s on 16 vCPUs (Intel Xeon).", "Together these used 39 vCPU-minutes."]}}